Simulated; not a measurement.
{"formula": "BaTi(PO4)2", "space_group": "C2/m", "property": "refractive index and optical absorption", "method": {"name": "r²SCAN by independent particles, moved to HSE06's gap, without excitons, local fields, phonons or spin–orbit coupling", "program": "dft", "known_error": "In our tests on 54 crystals with direct gaps over 1.2 eV, it missed the refractive index measured below the gap by 3% on average, while Abbe numbers were about a quarter too high, and absorption near the edge was often only half the measured."}, "notes": ["The onsets share the error of HSE06's gap. In our tests on 35 oxides of early transition metals to which it gave over 4 eV, HSE06's gap was always wider than the measured one, mostly an edge of absorption, by 1.0 eV on average.", "Coordinates of k are in the reciprocal axes of the conventional cell.", "The remaining notes are on the crystal's structure and ground state.", "In a wide-gap oxide of Ti, V, Nb, Ta, Mo or W, the gap in r²SCAN is typically 0 to 15% below the measured edge of absorption, by our tests."], "values": {"refractive_index_at_long_wavelengths": 1.78, "electronic_permittivity": 3.17, "refractive_index_at_589_nm": 1.82, "refractive_index_at_589_nm_by_polarisation": {"at 24° from c": 1.79, "along b": 1.8, "at 28° from a": 1.86}, "birefringence_at_long_wavelengths": 0.052, "birefringence_at_589_nm": 0.063, "abbe_number": 29, "onset_of_direct_absorption_at_1_per_μm_eV": 4.59, "onset_above_band_gap_eV": 0.14, "onset_of_direct_absorption_at_10_per_μm_eV": 4.89, "direct_absorption_at_589_nm_per_μm": 0, "efficiency_of_an_ideal_solar_cell_0.5_μm_thick_by_direct_absorption_percent": 0.0}, "structure": {"cell": {"a": 8.294, "b": 5.205, "c": 7.739, "beta": 94.32}, "sites": [["Ba", "2a", 0, 0, 0], ["Ti", "2c", 0, 0, 0.5], ["P", "4i", 0.3655, 0, 0.7081], ["O", "4i", 0.2233, 0, 0.5696], ["O", "4i", 0.3158, 0, 0.8922], ["O", "8j", 0.03, 0.2591, 0.3204]], "relaxed_in": "r²SCAN", "starting_structure": "a calculated one from the Materials Project"}, "ground_state": {"method": "r²SCAN", "program": "dft", "energy_above_hull_meV_per_atom": 0, "magnetic_order": "none"}, "notes_on_the_results": {"notes": ["Every transition is moved up by 1.31 eV, which makes the least direct gap 4.49 eV, as in HSE06. The band gap in HSE06 is 4.45 eV, and without phonons nothing is absorbed between the two.", "The transition across r²SCAN's least direct gap, at the zone-boundary point k = (0, 0, 0.5), is forbidden or nearly so: its Kane energy 2|p|²/m is under 0.01 eV. No transition at that point up to 3.0 eV higher has a mean Kane energy of 1 eV.", "Some polarisation reaches 1 per μm at 4.56 eV, and at 4.83 eV all of them do, a spread of 0.28 eV. The first polarisation lies along b and the last at 33° from a, 90° apart.", "Up to 11 eV, the mean ε₂, smoothed, has peaks of 4.3 at 5.3 eV, 1.8 at 7.2 eV, 1.6 at 8.0 eV and 2.4 at 9.7 eV."]}, "run_times": {"this_property": ["HSE06 single point with band energies (12 atoms, 30 k-points, bands at 4 k-points): 10 s on 16 vCPUs (AMD EPYC).", "r²SCAN single point with independent-particle optics, 2 runs (12 atoms, 108 k-points): 14 s (1 k-point for the optics, 30 empty bands) and 3.1 min (47 empty bands) on 4 vCPUs (AMD EPYC).", "Together these used 16 vCPU-minutes."]}}